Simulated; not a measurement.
{"material": "amorphous BeZrO₃ on GaN", "family": "amorphous insulators on GaN and silicon carbide", "design": {"channel": "GaN", "host": "Zr", "guest": "Be", "share": 0.5, "nitrogen": 0}, "what": "one periodic stack of amorphous BeZrO₃ and GaN(0001), with two interfaces", "formula": "Be24Ga120Zr24H18N120O81", "method": "Quenched from the melt with the learned potential PET-MAD, and partly relaxed in r²SCAN with the channel's inner planes held. The barriers use this stack's line-up, HSE06 edges for the channel, and dielectric-dependent PBE0 edges for the vibrating glass. The channel is two mirrored halves, whose backs are capped with hydrogen and face each other across a gap.", "check_against_measurements": {"summary": "Barriers for holes were compared with 18 photoemission values from three groups, mostly of simple oxides on GaN. A change of insulator within one group's values was 0.63 eV off, against 1.03 eV for predicting no change, but among the metal oxides alone it was hardly better than predicting no change. Barriers for electrons failed the same check (1.6 eV off, no better than no change), and oxynitrides, the interface's own dipole and the other properties are unchecked.", "properties": {"barrier for holes": {"bar": "missed, with an error in a change of 0.63 eV, where 0.5 was allowed and predicting no change gives 1.03", "least_change_taken_as_resolved": "0.65 eV"}}, "failed": {"barrier for electrons": "an error in a change of 1.63 eV, against a bar of 0.50 and 1.60 for predicting no change"}}, "known_limit": "Against 12 measured cases on GaN and SiC, ten of this method's conduction edges were within about 0.8 eV, as often high as low. MgO's was about 3 eV too low, and that of an oxide of Al and Ti 1.5 eV too high. So a change in the barrier for electrons between insulators was no better than predicting none.", "caveats": ["By our own rule, a cell is partly crystallised if its cations' strongest Bragg peak is over half a perfect crystal's. Glassy ones have 0.15 to 0.4 of it, and some lie between.", "The hybrid's gaps of these glasses can miss those of real films by about 2 eV either way. Silica's is 9.9 eV against a measured 8.9 (Afanas'ev and Stesmans, 2000), and MgO's barriers on GaN are 2.3 eV for holes and 0.1 for electrons, against a measured 1.2 and 2.8 (Supardan and colleagues, 2019)."], "against_photoemission": "This very pair wasn't compared. In the check's ZrO₂ on GaN, the insulator's conduction edge over the channel's valence edge is 0.32 eV below one group's measured value, and the barrier for holes is 0.75 eV above one group's measured value. This design may miss by another amount.", "quench_ps": 13.8, "partly_crystallised": false, "strongest_bragg_peak_of_the_cations": 0.173, "barriers_ev": {"electrons": 1.952, "holes": 0.948}, "r2scan_gap_at_one_k_point_ev": 2.078, "largest_force_left_ev_angstrom": 0.108, "structure_from_learned_potential": {"lattice_angstrom": [[9.567, 5.524, 0.0], [-9.567, 5.524, 0.0], [0.0, 0.0, 44.969]], "sites_fractional": [["Ga", 0.0005, 0.5025, 0.6227], ["Ga", 0.1615, 0.8256, 0.6284], ["Ga", 0.0026, 0.0022, 0.6248], ["Ga", 0.1673, 0.3313, 0.6207], ["Ga", 0.331, 0.6628, 0.6268], ["Ga", 0.3315, 0.1645, 0.6209], ["Ga", 0.4982, 0.5006, 0.6259], ["Ga", 0.6719, 0.8439, 0.6279], ["Ga", 0.5043, 0.0102, 0.628], ["Ga", 0.6688, 0.3382, 0.6232], ["Ga", 0.8349, 0.6733, 0.6216], ["Ga", 0.8347, 0.1708, 0.6213], ["N", 0.1693, 0.6685, 0.6105], ["N", 0.3309, 0.9933, 0.6118], ["N", 0.1653, 0.1643, 0.6078], ["N", 0.3353, 0.5007, 0.6098], ["N", 0.499, 0.8371, 0.6136], ["N", 0.5006, 0.3356, 0.6098], ["N", 0.6636, 0.6713, 0.6111], ["N", 0.8385, 0.0045, 0.6095], ["N", 0.6668, 0.17, 0.6093], ["N", 0.8345, 0.5046, 0.6091], ["N", 0.0047, 0.8375, 0.61], ["N", 0.0017, 0.336, 0.6081], ["Ga", 0.1679, 0.6679, 0.567], ["Ga", 0.3328, 0.9972, 0.5673], ["Ga", 0.1656, 0.1656, 0.5653], ["Ga", 0.3344, 0.501, 0.5664], ["Ga", 0.5001, 0.8341, 0.5683], ["Ga", 0.5004, 0.3345, 0.5662], ["Ga", 0.6654, 0.6676, 0.567], ["Ga", 0.8341, 0.9997, 0.5664], ["Ga", 0.6657, 0.1663, 0.5661], ["Ga", 0.8336, 0.5004, 0.5658], ["Ga", 0.0021, 0.8348, 0.5666], ["Ga", 0.0001, 0.3337, 0.5653], ["N", 0.0, 0.5, 0.5519], ["N", 0.1667, 0.8333, 0.5519], ["N", 0.0, 0.0, 0.5519], ["N", 0.1667, 0.3333, 0.5519], ["N", 0.3333, 0.6667, 0.5519], ["N", 0.3333, 0.1667, 0.5519], ["N", 0.5, 0.5, 0.5519], ["N", 0.6667, 0.8333, 0.5519], ["N", 0.5, 0.0, 0.5519], ["N", 0.6667, 0.3333, 0.5519], ["N", 0.8333, 0.6667, 0.5519], ["N", 0.8333, 0.1667, 0.5519], ["Ga", 0.0, 0.5, 0.5084], ["Ga", 0.1667, 0.8333, 0.5084], ["Ga", 0.0, 0.0, 0.5084], ["Ga", 0.1667, 0.3333, 0.5084], ["Ga", 0.3333, 0.6667, 0.5084], ["Ga", 0.3333, 0.1667, 0.5084], ["Ga", 0.5, 0.5, 0.5084], ["Ga", 0.6667, 0.8333, 0.5084], ["Ga", 0.5, 0.0, 0.5084], ["Ga", 0.6667, 0.3333, 0.5084], ["Ga", 0.8333, 0.6667, 0.5084], ["Ga", 0.8333, 0.1667, 0.5084], ["N", 0.1667, 0.6667, 0.4942], ["N", 0.3333, 1.0, 0.4942], ["N", 0.1667, 0.1667, 0.4942], ["N", 0.3333, 0.5, 0.4942], ["N", 0.5, 0.8333, 0.4942], ["N", 0.5, 0.3333, 0.4942], ["N", 0.6667, 0.6667, 0.4942], ["N", 0.8333, 1.0, 0.4942], ["N", 0.6667, 0.1667, 0.4942], ["N", 0.8333, 0.5, 0.4942], ["N", 0.0, 0.8333, 0.4942], ["N", 1.0, 0.3333, 0.4942], ["Ga", 0.1667, 0.6667, 0.4507], ["Ga", 0.3333, 1.0, 0.4507], ["Ga", 0.1667, 0.1667, 0.4507], ["Ga", 0.3333, 0.5, 0.4507], ["Ga", 0.5, 0.8333, 0.4507], ["Ga", 0.5, 0.3333, 0.4507], ["Ga", 0.6667, 0.6667, 0.4507], ["Ga", 0.8333, 1.0, 0.4507], ["Ga", 0.6667, 0.1667, 0.4507], ["Ga", 0.8333, 0.5, 0.4507], ["Ga", 0.0, 0.8333, 0.4507], ["Ga", 1.0, 0.3333, 0.4507], ["N", 0.0, 0.5, 0.4364], ["N", 0.1667, 0.8333, 0.4364], ["N", 0.0, 0.0, 0.4364], ["N", 0.1667, 0.3333, 0.4364], ["N", 0.3333, 0.6667, 0.4364], ["N", 0.3333, 0.1667, 0.4364], ["N", 0.5, 0.5, 0.4364], ["N", 0.6667, 0.8333, 0.4364], ["N", 0.5, 0.0, 0.4364], ["N", 0.6667, 0.3333, 0.4364], ["N", 0.8333, 0.6667, 0.4364], ["N", 0.8333, 0.1667, 0.4364], ["Ga", 0.0, 0.5, 0.3929], ["Ga", 0.1667, 0.8333, 0.3929], ["Ga", 0.0, 0.0, 0.3929], ["Ga", 0.1667, 0.3333, 0.3929], ["Ga", 0.3333, 0.6667, 0.3929], ["Ga", 0.3333, 0.1667, 0.3929], ["Ga", 0.5, 0.5, 0.3929], ["Ga", 0.6667, 0.8333, 0.3929], ["Ga", 0.5, 0.0, 0.3929], ["Ga", 0.6667, 0.3333, 0.3929], ["Ga", 0.8333, 0.6667, 0.3929], ["Ga", 0.8333, 0.1667, 0.3929], ["N", 0.1667, 0.6667, 0.3787], ["N", 0.3333, 1.0, 0.3787], ["N", 0.1667, 0.1667, 0.3787], ["N", 0.3333, 0.5, 0.3787], ["N", 0.5, 0.8333, 0.3787], ["N", 0.5, 0.3333, 0.3787], ["N", 0.6667, 0.6667, 0.3787], ["N", 0.8333, 1.0, 0.3787], ["N", 0.6667, 0.1667, 0.3787], ["N", 0.8333, 0.5, 0.3787], ["N", 0.0, 0.8333, 0.3787], ["N", 1.0, 0.3333, 0.3787], ["H", 0.3333, 1.0, 0.356], ["H", 0.1667, 0.1667, 0.356], ["H", 0.3333, 0.5, 0.356], ["H", 0.5, 0.8333, 0.356], ["H", 0.6667, 0.6667, 0.356], ["H", 0.6667, 0.1667, 0.356], ["H", 0.8333, 0.5, 0.356], ["H", 0.0, 0.8333, 0.356], ["H", 1.0, 0.3333, 0.356], ["Ga", 0.0005, 0.5004, 0.0019], ["Ga", 0.1637, 0.831, 0.0], ["Ga", 0.9931, 0.998, 0.0017], ["Ga", 0.1661, 0.3307, 0.0001], ["Ga", 0.3324, 0.6708, 0.001], ["Ga", 0.3372, 0.1737, 0.999], ["Ga", 0.4954, 0.5042, 0.9957], ["Ga", 0.6666, 0.8349, 0.9981], ["Ga", 0.4999, 0.9993, 0.0078], ["Ga", 0.6687, 0.3366, 0.0008], ["Ga", 0.8338, 0.6689, 0.9982], ["Ga", 0.8338, 0.1652, 0.0025], ["N", 0.1658, 0.6679, 0.0154], ["N", 0.3327, 0.0024, 0.013], ["N", 0.1661, 0.1629, 0.0142], ["N", 0.3324, 0.5025, 0.0135], ["N", 0.5018, 0.834, 0.0154], ["N", 0.5026, 0.3413, 0.0132], ["N", 0.6632, 0.6664, 0.0121], ["N", 0.8272, 0.9975, 0.016], ["N", 0.6658, 0.1682, 0.0153], ["N", 0.8335, 0.5022, 0.0143], ["N", 0.0001, 0.8339, 0.0148], ["N", 0.0012, 0.3327, 0.0151], ["Ga", 0.1668, 0.6669, 0.0582], ["Ga", 0.3311, 0.0003, 0.0581], ["Ga", 0.1664, 0.166, 0.0576], ["Ga", 0.334, 0.5, 0.0571], ["Ga", 0.5009, 0.8317, 0.0588], ["Ga", 0.5005, 0.3356, 0.057], ["Ga", 0.666, 0.6661, 0.0563], ["Ga", 0.8321, 0.9988, 0.0584], ["Ga", 0.6682, 0.1685, 0.059], ["Ga", 0.8337, 0.5014, 0.0577], ["Ga", 0.9995, 0.8329, 0.0577], ["Ga", 0.0012, 0.3337, 0.0582], ["N", 0.0, 0.5, 0.072], ["N", 0.1667, 0.8333, 0.072], ["N", 0.0, 0.0, 0.072], ["N", 0.1667, 0.3333, 0.072], ["N", 0.3333, 0.6667, 0.072], ["N", 0.3333, 0.1667, 0.072], ["N", 0.5, 0.5, 0.072], ["N", 0.6667, 0.8333, 0.072], ["N", 0.5, 0.0, 0.072], ["N", 0.6667, 0.3333, 0.072], ["N", 0.8333, 0.6667, 0.072], ["N", 0.8333, 0.1667, 0.072], ["Ga", 0.0, 0.5, 0.1155], ["Ga", 0.1667, 0.8333, 0.1155], ["Ga", 0.0, 0.0, 0.1155], ["Ga", 0.1667, 0.3333, 0.1155], ["Ga", 0.3333, 0.6667, 0.1155], ["Ga", 0.3333, 0.1667, 0.1155], ["Ga", 0.5, 0.5, 0.1155], ["Ga", 0.6667, 0.8333, 0.1155], ["Ga", 0.5, 0.0, 0.1155], ["Ga", 0.6667, 0.3333, 0.1155], ["Ga", 0.8333, 0.6667, 0.1155], ["Ga", 0.8333, 0.1667, 0.1155], ["N", 0.1667, 0.6667, 0.1297], ["N", 0.3333, 1.0, 0.1297], ["N", 0.1667, 0.1667, 0.1297], ["N", 0.3333, 0.5, 0.1297], ["N", 0.5, 0.8333, 0.1297], ["N", 0.5, 0.3333, 0.1297], ["N", 0.6667, 0.6667, 0.1297], ["N", 0.8333, 1.0, 0.1297], ["N", 0.6667, 0.1667, 0.1297], ["N", 0.8333, 0.5, 0.1297], ["N", 0.0, 0.8333, 0.1297], ["N", 1.0, 0.3333, 0.1297], ["Ga", 0.1667, 0.6667, 0.1733], ["Ga", 0.3333, 1.0, 0.1733], ["Ga", 0.1667, 0.1667, 0.1733], ["Ga", 0.3333, 0.5, 0.1733], ["Ga", 0.5, 0.8333, 0.1733], ["Ga", 0.5, 0.3333, 0.1733], ["Ga", 0.6667, 0.6667, 0.1733], ["Ga", 0.8333, 1.0, 0.1733], ["Ga", 0.6667, 0.1667, 0.1733], ["Ga", 0.8333, 0.5, 0.1733], ["Ga", 0.0, 0.8333, 0.1733], ["Ga", 1.0, 0.3333, 0.1733], ["N", 0.0, 0.5, 0.1875], ["N", 0.1667, 0.8333, 0.1875], ["N", 0.0, 0.0, 0.1875], ["N", 0.1667, 0.3333, 0.1875], ["N", 0.3333, 0.6667, 0.1875], ["N", 0.3333, 0.1667, 0.1875], ["N", 0.5, 0.5, 0.1875], ["N", 0.6667, 0.8333, 0.1875], ["N", 0.5, 0.0, 0.1875], ["N", 0.6667, 0.3333, 0.1875], ["N", 0.8333, 0.6667, 0.1875], ["N", 0.8333, 0.1667, 0.1875], ["Ga", 0.0, 0.5, 0.231], ["Ga", 0.1667, 0.8333, 0.231], ["Ga", 0.0, 0.0, 0.231], ["Ga", 0.1667, 0.3333, 0.231], ["Ga", 0.3333, 0.6667, 0.231], ["Ga", 0.3333, 0.1667, 0.231], ["Ga", 0.5, 0.5, 0.231], ["Ga", 0.6667, 0.8333, 0.231], ["Ga", 0.5, 0.0, 0.231], ["Ga", 0.6667, 0.3333, 0.231], ["Ga", 0.8333, 0.6667, 0.231], ["Ga", 0.8333, 0.1667, 0.231], ["N", 0.1667, 0.6667, 0.2453], ["N", 0.3333, 1.0, 0.2453], ["N", 0.1667, 0.1667, 0.2453], ["N", 0.3333, 0.5, 0.2453], ["N", 0.5, 0.8333, 0.2453], ["N", 0.5, 0.3333, 0.2453], ["N", 0.6667, 0.6667, 0.2453], ["N", 0.8333, 1.0, 0.2453], ["N", 0.6667, 0.1667, 0.2453], ["N", 0.8333, 0.5, 0.2453], ["N", 0.0, 0.8333, 0.2453], ["N", 1.0, 0.3333, 0.2453], ["H", 0.3333, 1.0, 0.2679], ["H", 0.1667, 0.1667, 0.2679], ["H", 0.3333, 0.5, 0.2679], ["H", 0.5, 0.8333, 0.2679], ["H", 0.6667, 0.6667, 0.2679], ["H", 0.6667, 0.1667, 0.2679], ["H", 0.8333, 0.5, 0.2679], ["H", 0.0, 0.8333, 0.2679], ["H", 1.0, 0.3333, 0.2679], ["Be", 0.2344, 0.2124, 0.9426], ["Be", 0.9889, 0.9443, 0.8131], ["O", 0.0639, 0.5829, 0.8011], ["O", 0.8986, 0.0765, 0.7058], ["O", 0.0173, 0.702, 0.9063], ["O", 0.2653, 0.6341, 0.7233], ["O", 0.0961, 0.0122, 0.8437], ["O", 0.2799, 0.4869, 0.7881], ["O", 0.0175, 0.4726, 0.9049], ["O", 0.9792, 0.5964, 0.8558], ["Be", 0.0068, 0.4541, 0.7811], ["Zr", 0.162, 0.6605, 0.9337], ["O", 0.4658, 0.9676, 0.8596], ["Zr", 0.5318, 0.2577, 0.928], ["O", 0.5603, 0.3493, 0.7186], ["O", 0.304, 0.1581, 0.6611], ["Zr", 0.4902, 0.4651, 0.8628], ["O", 0.2631, 0.5392, 0.9221], ["O", 0.7122, 0.9046, 0.6658], ["O", 0.2182, 0.9474, 0.8845], ["O", 0.5749, 0.4945, 0.7722], ["Be", 0.9715, 0.5658, 0.8882], ["O", 0.85, 0.1689, 0.9075], ["O", 0.4134, 0.3841, 0.8183], ["O", 0.321, 0.489, 0.8549], ["O", 0.112, 0.7776, 0.6694], ["O", 0.7543, 0.7719, 0.7762], ["Zr", 0.4293, 0.1636, 0.6938], ["O", 0.008, 0.4922, 0.9611], ["O", 0.6408, 0.8445, 0.9573], ["O", 0.1475, 0.8121, 0.9592], ["Be", 0.2748, 0.8835, 0.7391], ["O", 0.1519, 0.264, 0.8141], ["O", 0.3558, 0.2304, 0.8613], ["Zr", 0.2791, 0.153, 0.8142], ["O", 0.1444, 0.2972, 0.6617], ["O", 0.3064, 0.2631, 0.7709], ["Be", 0.6782, 0.7291, 0.7452], ["O", 0.8787, 0.0042, 0.8134], ["O", 0.9374, 0.7749, 0.819], ["O", 0.4794, 0.7814, 0.8001], ["O", 0.8474, 0.687, 0.9583], ["Zr", 0.1807, 0.1204, 0.8847], ["O", 0.4728, 0.0764, 0.9094], ["O", 0.0581, 0.4168, 0.8468], ["O", 0.6822, 0.3553, 0.6649], ["O", 0.0768, 0.3898, 0.7032], ["Zr", 0.3789, 0.6586, 0.7603], ["O", 0.8384, 0.1967, 0.6636], ["O", 0.5607, 0.4254, 0.9054], ["Be", 0.6688, 0.3048, 0.7307], ["O", 0.7263, 0.4258, 0.8203], ["O", 0.9484, 0.8429, 0.7106], ["O", 0.8411, 0.6932, 0.6628], ["Be", 0.2887, 0.4267, 0.8207], ["O", 0.5261, 0.6272, 0.9003], ["Zr", 0.6929, 0.9163, 0.7849], ["Zr", 0.2967, 0.4686, 0.6942], ["O", 0.3554, 0.0192, 0.7224], ["Zr", 0.1583, 0.4096, 0.8839], ["Be", 0.5409, 0.4823, 0.7376], ["Be", 0.0091, 0.3337, 0.6713], ["O", 0.7741, 0.076, 0.7581], ["O", 0.4489, 0.1301, 0.8067], ["Be", 0.5402, 0.5331, 0.923], ["O", 0.575, 0.7858, 0.7469], ["O", 0.3265, 0.7925, 0.9061], ["O", 0.645, 0.6092, 0.8404], ["Be", 0.1747, 0.1686, 0.6754], ["Zr", 0.7397, 0.6043, 0.8024], ["O", 0.4664, 0.5183, 0.9539], ["Zr", 0.0854, 0.5934, 0.7013], ["Zr", 0.6947, 0.5335, 0.6865], ["O", 0.7306, 0.3564, 0.7613], ["O", 0.8314, 0.1608, 0.962], ["O", 0.9359, 0.9666, 0.9628], ["Zr", 0.0937, 0.7759, 0.7844], ["O", 0.1533, 0.0645, 0.9288], ["O", 0.0919, 0.2506, 0.7529], ["Be", 0.3615, 0.9411, 0.8893], ["Be", 0.029, 0.5268, 0.8331], ["O", 0.988, 0.4607, 0.7474], ["O", 0.1152, 0.7696, 0.7359], ["Zr", 0.9514, 0.2033, 0.831], ["Be", 0.4344, 0.3956, 0.7845], ["Be", 0.9446, 0.9691, 0.698], ["O", 0.7714, 0.196, 0.8474], ["O", 0.1224, 0.9799, 0.7897], ["Be", 0.7047, 0.2235, 0.6768], ["O", 0.4013, 0.4988, 0.733], ["O", 0.6298, 0.0455, 0.8056], ["Be", 0.2966, 0.432, 0.9389], ["O", 0.2478, 0.2303, 0.7075], ["O", 0.7133, 0.2966, 0.9041], ["Zr", 0.4733, 0.7467, 0.9244], ["O", 0.308, 0.8431, 0.7715], ["O", 0.8973, 0.9037, 0.9052], ["O", 0.684, 0.3165, 0.9601], ["O", 0.6282, 0.9282, 0.9049], ["Zr", 0.996, 0.8467, 0.9353], ["O", 0.6666, 0.62, 0.7225], ["O", 0.9119, 0.3059, 0.7957], ["O", 0.5366, 0.0906, 0.667], ["Zr", 0.652, 0.104, 0.8828], ["Be", 0.952, 0.727, 0.7299], ["Zr", 0.4246, 0.9259, 0.8144], ["Be", 0.8685, 0.503, 0.748], ["Zr", 0.0689, 0.811, 0.8568], ["O", 0.374, 0.2156, 0.9587], ["Be", 0.8001, 0.0466, 0.6784], ["O", 0.2717, 0.3189, 0.9107], ["O", 0.3021, 0.6128, 0.6667], ["Zr", 0.9126, 0.2312, 0.7347], ["Zr", 0.8116, 0.9928, 0.9305], ["Zr", 0.6985, 0.2577, 0.8012], ["O", 0.2101, 0.8342, 0.8273], ["Be", 0.1881, 0.3188, 0.7802], ["O", 0.0556, 0.2053, 0.872], ["O", 0.4982, 0.4937, 0.6683], ["O", 0.0324, 0.0018, 0.6669], ["O", 0.8963, 0.6436, 0.7656], ["Be", 0.9934, 0.8175, 0.6777], ["O", 0.1903, 0.313, 0.9607], ["O", 0.7319, 0.2371, 0.7115], ["O", 0.8828, 0.5664, 0.7131], ["Be", 0.2171, 0.2343, 0.7405], ["O", 0.3406, 0.7206, 0.962], ["O", 0.002, 0.4731, 0.6627], ["Zr", 0.8581, 0.3223, 0.9348]]}, "structure_after_r2scan": {"lattice_angstrom": [[9.567, 5.524, 0.0], [-9.567, 5.524, 0.0], [0.0, 0.0, 44.969]], "sites_fractional": [["Ga", 0.001, 0.5008, 0.6226], ["Ga", 0.1615, 0.8238, 0.6279], ["Ga", 0.0033, 0.0005, 0.6245], ["Ga", 0.1679, 0.3297, 0.6206], ["Ga", 0.3315, 0.6612, 0.6264], ["Ga", 0.3323, 0.1632, 0.6206], ["Ga", 0.499, 0.4991, 0.6255], ["Ga", 0.672, 0.8425, 0.6274], ["Ga", 0.5043, 0.0093, 0.6277], ["Ga", 0.6696, 0.3366, 0.623], ["Ga", 0.8347, 0.6714, 0.6213], ["Ga", 0.835, 0.1689, 0.6211], ["N", 0.1696, 0.6667, 0.6103], ["N", 0.331, 0.9921, 0.6114], ["N", 0.166, 0.163, 0.6076], ["N", 0.3357, 0.4991, 0.6096], ["N", 0.4993, 0.8361, 0.6133], ["N", 0.5014, 0.3343, 0.6096], ["N", 0.6639, 0.6701, 0.6109], ["N", 0.8393, 0.0033, 0.6093], ["N", 0.6677, 0.1689, 0.6091], ["N", 0.8353, 0.5034, 0.6089], ["N", 0.0046, 0.8358, 0.6097], ["N", 0.0022, 0.3345, 0.6081], ["Ga", 0.1679, 0.6677, 0.5669], ["Ga", 0.3328, 0.9969, 0.5673], ["Ga", 0.1656, 0.1655, 0.5652], ["Ga", 0.3345, 0.5008, 0.5663], ["Ga", 0.5, 0.8341, 0.5683], ["Ga", 0.5006, 0.3344, 0.5662], ["Ga", 0.6654, 0.6676, 0.567], ["Ga", 0.8343, 0.9997, 0.5663], ["Ga", 0.6658, 0.1663, 0.566], ["Ga", 0.8337, 0.5003, 0.5658], ["Ga", 0.002, 0.8346, 0.5664], ["Ga", 0.0002, 0.3335, 0.5654], ["N", 0.0, 0.5, 0.5519], ["N", 0.1667, 0.8333, 0.5519], ["N", 0.0, 0.0, 0.5519], ["N", 0.1667, 0.3333, 0.5519], ["N", 0.3333, 0.6667, 0.5519], ["N", 0.3333, 0.1667, 0.5519], ["N", 0.5, 0.5, 0.5519], ["N", 0.6667, 0.8333, 0.5519], ["N", 0.5, 0.0, 0.5519], ["N", 0.6667, 0.3333, 0.5519], ["N", 0.8333, 0.6667, 0.5519], ["N", 0.8333, 0.1667, 0.5519], ["Ga", 0.0, 0.5, 0.5084], ["Ga", 0.1667, 0.8333, 0.5084], ["Ga", 0.0, 0.0, 0.5084], ["Ga", 0.1667, 0.3333, 0.5084], ["Ga", 0.3333, 0.6667, 0.5084], ["Ga", 0.3333, 0.1667, 0.5084], ["Ga", 0.5, 0.5, 0.5084], ["Ga", 0.6667, 0.8333, 0.5084], ["Ga", 0.5, 0.0, 0.5084], ["Ga", 0.6667, 0.3333, 0.5084], ["Ga", 0.8333, 0.6667, 0.5084], ["Ga", 0.8333, 0.1667, 0.5084], ["N", 0.1667, 0.6667, 0.4942], ["N", 0.3333, 1.0, 0.4942], ["N", 0.1667, 0.1667, 0.4942], ["N", 0.3333, 0.5, 0.4942], ["N", 0.5, 0.8333, 0.4942], ["N", 0.5, 0.3333, 0.4942], ["N", 0.6667, 0.6667, 0.4942], ["N", 0.8333, 1.0, 0.4942], ["N", 0.6667, 0.1667, 0.4942], ["N", 0.8333, 0.5, 0.4942], ["N", 0.0, 0.8333, 0.4942], ["N", 1.0, 0.3333, 0.4942], ["Ga", 0.1667, 0.6667, 0.4507], ["Ga", 0.3333, 1.0, 0.4507], ["Ga", 0.1667, 0.1667, 0.4507], ["Ga", 0.3333, 0.5, 0.4507], ["Ga", 0.5, 0.8333, 0.4507], ["Ga", 0.5, 0.3333, 0.4507], ["Ga", 0.6667, 0.6667, 0.4507], ["Ga", 0.8333, 1.0, 0.4507], ["Ga", 0.6667, 0.1667, 0.4507], ["Ga", 0.8333, 0.5, 0.4507], ["Ga", 0.0, 0.8333, 0.4507], ["Ga", 1.0, 0.3333, 0.4507], ["N", 0.0, 0.5, 0.4364], ["N", 0.1667, 0.8333, 0.4364], ["N", 0.0, 0.0, 0.4364], ["N", 0.1667, 0.3333, 0.4364], ["N", 0.3333, 0.6667, 0.4364], ["N", 0.3333, 0.1667, 0.4364], ["N", 0.5, 0.5, 0.4364], ["N", 0.6667, 0.8333, 0.4364], ["N", 0.5, 0.0, 0.4364], ["N", 0.6667, 0.3333, 0.4364], ["N", 0.8333, 0.6667, 0.4364], ["N", 0.8333, 0.1667, 0.4364], ["Ga", 0.0, 0.5, 0.3929], ["Ga", 0.1667, 0.8333, 0.3929], ["Ga", 0.0, 0.0, 0.3929], ["Ga", 0.1667, 0.3333, 0.3929], ["Ga", 0.3333, 0.6667, 0.3929], ["Ga", 0.3333, 0.1667, 0.3929], ["Ga", 0.5, 0.5, 0.3929], ["Ga", 0.6667, 0.8333, 0.3929], ["Ga", 0.5, 0.0, 0.3929], ["Ga", 0.6667, 0.3333, 0.3929], ["Ga", 0.8333, 0.6667, 0.3929], ["Ga", 0.8333, 0.1667, 0.3929], ["N", 0.1667, 0.6667, 0.3787], ["N", 0.3333, 1.0, 0.3787], ["N", 0.1667, 0.1667, 0.3787], ["N", 0.3333, 0.5, 0.3787], ["N", 0.5, 0.8333, 0.3787], ["N", 0.5, 0.3333, 0.3787], ["N", 0.6667, 0.6667, 0.3787], ["N", 0.8333, 1.0, 0.3787], ["N", 0.6667, 0.1667, 0.3787], ["N", 0.8333, 0.5, 0.3787], ["N", 0.0, 0.8333, 0.3787], ["N", 1.0, 0.3333, 0.3787], ["H", 0.3333, 1.0, 0.356], ["H", 0.1667, 0.1667, 0.356], ["H", 0.3333, 0.5, 0.356], ["H", 0.5, 0.8333, 0.356], ["H", 0.6667, 0.6667, 0.356], ["H", 0.6667, 0.1667, 0.356], ["H", 0.8333, 0.5, 0.356], ["H", 0.0, 0.8333, 0.356], ["H", 1.0, 0.3333, 0.356], ["Ga", 0.9999, 0.4986, 0.0014], ["Ga", 0.1626, 0.8291, 0.9995], ["Ga", 0.9922, 0.996, 0.0013], ["Ga", 0.1655, 0.3288, 0.9995], ["Ga", 0.3316, 0.6693, 0.0007], ["Ga", 0.3364, 0.1721, 0.9985], ["Ga", 0.495, 0.5029, 0.9954], ["Ga", 0.6658, 0.8335, 0.9979], ["Ga", 0.4995, 0.9981, 0.0072], ["Ga", 0.668, 0.3348, 0.0004], ["Ga", 0.8322, 0.6669, 0.9977], ["Ga", 0.8332, 0.1638, 0.0022], ["N", 0.1651, 0.6665, 0.0152], ["N", 0.3319, 0.0008, 0.0128], ["N", 0.1657, 0.1615, 0.014], ["N", 0.3317, 0.5008, 0.0132], ["N", 0.5009, 0.8326, 0.0152], ["N", 0.502, 0.3397, 0.0129], ["N", 0.6627, 0.6652, 0.012], ["N", 0.8267, 0.9962, 0.0158], ["N", 0.6656, 0.167, 0.0152], ["N", 0.833, 0.5006, 0.014], ["N", 0.9989, 0.8317, 0.0145], ["N", 0.001, 0.3313, 0.0148], ["Ga", 0.1664, 0.6667, 0.058], ["Ga", 0.3309, 0.0002, 0.0578], ["Ga", 0.1662, 0.1658, 0.0573], ["Ga", 0.3337, 0.4998, 0.0569], ["Ga", 0.5008, 0.8316, 0.0586], ["Ga", 0.5005, 0.3355, 0.0568], ["Ga", 0.6658, 0.6659, 0.0561], ["Ga", 0.832, 0.9987, 0.0583], ["Ga", 0.6681, 0.1683, 0.0588], ["Ga", 0.8336, 0.5012, 0.0574], ["Ga", 0.9992, 0.8325, 0.0574], ["Ga", 0.0012, 0.3336, 0.0579], ["N", 0.0, 0.5, 0.072], ["N", 0.1667, 0.8333, 0.072], ["N", 0.0, 0.0, 0.072], ["N", 0.1667, 0.3333, 0.072], ["N", 0.3333, 0.6667, 0.072], ["N", 0.3333, 0.1667, 0.072], ["N", 0.5, 0.5, 0.072], ["N", 0.6667, 0.8333, 0.072], ["N", 0.5, 0.0, 0.072], ["N", 0.6667, 0.3333, 0.072], ["N", 0.8333, 0.6667, 0.072], ["N", 0.8333, 0.1667, 0.072], ["Ga", 0.0, 0.5, 0.1155], ["Ga", 0.1667, 0.8333, 0.1155], ["Ga", 0.0, 0.0, 0.1155], ["Ga", 0.1667, 0.3333, 0.1155], ["Ga", 0.3333, 0.6667, 0.1155], ["Ga", 0.3333, 0.1667, 0.1155], ["Ga", 0.5, 0.5, 0.1155], ["Ga", 0.6667, 0.8333, 0.1155], ["Ga", 0.5, 0.0, 0.1155], ["Ga", 0.6667, 0.3333, 0.1155], ["Ga", 0.8333, 0.6667, 0.1155], ["Ga", 0.8333, 0.1667, 0.1155], ["N", 0.1667, 0.6667, 0.1297], ["N", 0.3333, 1.0, 0.1297], ["N", 0.1667, 0.1667, 0.1297], ["N", 0.3333, 0.5, 0.1297], ["N", 0.5, 0.8333, 0.1297], ["N", 0.5, 0.3333, 0.1297], ["N", 0.6667, 0.6667, 0.1297], ["N", 0.8333, 1.0, 0.1297], ["N", 0.6667, 0.1667, 0.1297], ["N", 0.8333, 0.5, 0.1297], ["N", 0.0, 0.8333, 0.1297], ["N", 1.0, 0.3333, 0.1297], ["Ga", 0.1667, 0.6667, 0.1733], ["Ga", 0.3333, 1.0, 0.1733], ["Ga", 0.1667, 0.1667, 0.1733], ["Ga", 0.3333, 0.5, 0.1733], ["Ga", 0.5, 0.8333, 0.1733], ["Ga", 0.5, 0.3333, 0.1733], ["Ga", 0.6667, 0.6667, 0.1733], ["Ga", 0.8333, 1.0, 0.1733], ["Ga", 0.6667, 0.1667, 0.1733], ["Ga", 0.8333, 0.5, 0.1733], ["Ga", 0.0, 0.8333, 0.1733], ["Ga", 1.0, 0.3333, 0.1733], ["N", 0.0, 0.5, 0.1875], ["N", 0.1667, 0.8333, 0.1875], ["N", 0.0, 0.0, 0.1875], ["N", 0.1667, 0.3333, 0.1875], ["N", 0.3333, 0.6667, 0.1875], ["N", 0.3333, 0.1667, 0.1875], ["N", 0.5, 0.5, 0.1875], ["N", 0.6667, 0.8333, 0.1875], ["N", 0.5, 0.0, 0.1875], ["N", 0.6667, 0.3333, 0.1875], ["N", 0.8333, 0.6667, 0.1875], ["N", 0.8333, 0.1667, 0.1875], ["Ga", 0.0, 0.5, 0.231], ["Ga", 0.1667, 0.8333, 0.231], ["Ga", 0.0, 0.0, 0.231], ["Ga", 0.1667, 0.3333, 0.231], ["Ga", 0.3333, 0.6667, 0.231], ["Ga", 0.3333, 0.1667, 0.231], ["Ga", 0.5, 0.5, 0.231], ["Ga", 0.6667, 0.8333, 0.231], ["Ga", 0.5, 0.0, 0.231], ["Ga", 0.6667, 0.3333, 0.231], ["Ga", 0.8333, 0.6667, 0.231], ["Ga", 0.8333, 0.1667, 0.231], ["N", 0.1667, 0.6667, 0.2453], ["N", 0.3333, 1.0, 0.2453], ["N", 0.1667, 0.1667, 0.2453], ["N", 0.3333, 0.5, 0.2453], ["N", 0.5, 0.8333, 0.2453], ["N", 0.5, 0.3333, 0.2453], ["N", 0.6667, 0.6667, 0.2453], ["N", 0.8333, 1.0, 0.2453], ["N", 0.6667, 0.1667, 0.2453], ["N", 0.8333, 0.5, 0.2453], ["N", 0.0, 0.8333, 0.2453], ["N", 1.0, 0.3333, 0.2453], ["H", 0.3333, 1.0, 0.2679], ["H", 0.1667, 0.1667, 0.2679], ["H", 0.3333, 0.5, 0.2679], ["H", 0.5, 0.8333, 0.2679], ["H", 0.6667, 0.6667, 0.2679], ["H", 0.6667, 0.1667, 0.2679], ["H", 0.8333, 0.5, 0.2679], ["H", 0.0, 0.8333, 0.2679], ["H", 1.0, 0.3333, 0.2679], ["Be", 0.2314, 0.2063, 0.9419], ["Be", 0.9928, 0.9403, 0.8127], ["O", 0.065, 0.5757, 0.8005], ["O", 0.9019, 0.0747, 0.705], ["O", 0.0161, 0.6984, 0.9055], ["O", 0.2647, 0.6282, 0.7228], ["O", 0.0997, 0.0084, 0.843], ["O", 0.2948, 0.4794, 0.7875], ["O", 0.0159, 0.4684, 0.9042], ["O", 0.9808, 0.5923, 0.8551], ["Be", 0.0015, 0.4457, 0.781], ["Zr", 0.1608, 0.6563, 0.9331], ["O", 0.4664, 0.9624, 0.8593], ["Zr", 0.5305, 0.2544, 0.9275], ["O", 0.5596, 0.3443, 0.7184], ["O", 0.3051, 0.1557, 0.6606], ["Zr", 0.4924, 0.4636, 0.8628], ["O", 0.2621, 0.534, 0.9214], ["O", 0.712, 0.903, 0.6652], ["O", 0.2205, 0.9433, 0.8835], ["O", 0.572, 0.4941, 0.7722], ["Be", 0.9711, 0.5621, 0.8875], ["O", 0.8515, 0.1658, 0.907], ["O", 0.4151, 0.3775, 0.8185], ["O", 0.319, 0.4813, 0.8547], ["O", 0.1105, 0.7733, 0.6686], ["O", 0.7575, 0.7675, 0.7758], ["Zr", 0.4267, 0.1589, 0.6941], ["O", 0.0072, 0.4888, 0.9606], ["O", 0.6386, 0.8405, 0.9572], ["O", 0.1435, 0.807, 0.9587], ["Be", 0.275, 0.8767, 0.739], ["O", 0.1522, 0.2597, 0.8136], ["O", 0.3597, 0.2271, 0.8614], ["Zr", 0.2837, 0.1499, 0.8136], ["O", 0.1452, 0.2936, 0.6614], ["O", 0.3079, 0.2583, 0.7705], ["Be", 0.6776, 0.7206, 0.7456], ["O", 0.8828, 0.0007, 0.8125], ["O", 0.9391, 0.7706, 0.8185], ["O", 0.4799, 0.7743, 0.7998], ["O", 0.841, 0.6783, 0.9577], ["Zr", 0.1838, 0.1164, 0.884], ["O", 0.4719, 0.0727, 0.9089], ["O", 0.0573, 0.4109, 0.8463], ["O", 0.686, 0.3547, 0.6644], ["O", 0.0749, 0.3844, 0.7029], ["Zr", 0.3807, 0.6545, 0.7599], ["O", 0.8384, 0.194, 0.6632], ["O", 0.5636, 0.4234, 0.9051], ["Be", 0.6677, 0.2993, 0.7304], ["O", 0.7275, 0.4216, 0.8197], ["O", 0.9492, 0.838, 0.7101], ["O", 0.8401, 0.6894, 0.6623], ["Be", 0.2885, 0.4178, 0.8212], ["O", 0.5256, 0.6229, 0.8999], ["Zr", 0.6954, 0.9112, 0.7845], ["Zr", 0.2957, 0.4649, 0.6937], ["O", 0.3552, 0.0109, 0.7218], ["Zr", 0.1557, 0.4027, 0.8835], ["Be", 0.5401, 0.4768, 0.7375], ["Be", 0.0085, 0.3299, 0.6711], ["O", 0.7763, 0.0673, 0.757], ["O", 0.4504, 0.1238, 0.8062], ["Be", 0.5413, 0.5299, 0.9229], ["O", 0.5755, 0.7793, 0.7466], ["O", 0.3256, 0.7875, 0.9057], ["O", 0.6442, 0.6068, 0.8397], ["Be", 0.1753, 0.1638, 0.6751], ["Zr", 0.7394, 0.5995, 0.8022], ["O", 0.465, 0.5139, 0.9535], ["Zr", 0.0849, 0.5882, 0.7013], ["Zr", 0.695, 0.53, 0.6863], ["O", 0.7292, 0.351, 0.761], ["O", 0.8299, 0.1576, 0.9617], ["O", 0.9342, 0.961, 0.9627], ["Zr", 0.0948, 0.7706, 0.784], ["O", 0.1478, 0.0584, 0.9278], ["O", 0.0946, 0.2482, 0.7524], ["Be", 0.3615, 0.9361, 0.8891], ["Be", 0.0299, 0.5218, 0.8327], ["O", 0.986, 0.4539, 0.7472], ["O", 0.1157, 0.7635, 0.7353], ["Zr", 0.9502, 0.1966, 0.8307], ["Be", 0.4274, 0.4024, 0.7845], ["Be", 0.9468, 0.9659, 0.6977], ["O", 0.7684, 0.1862, 0.8468], ["O", 0.1255, 0.9749, 0.7889], ["Be", 0.704, 0.2203, 0.6766], ["O", 0.4023, 0.4945, 0.7319], ["O", 0.6289, 0.0387, 0.8041], ["Be", 0.2957, 0.4265, 0.9383], ["O", 0.2475, 0.2214, 0.7074], ["O", 0.7123, 0.292, 0.9038], ["Zr", 0.4722, 0.7413, 0.9243], ["O", 0.3092, 0.8357, 0.7708], ["O", 0.8885, 0.894, 0.9053], ["O", 0.6821, 0.312, 0.9597], ["O", 0.627, 0.9233, 0.9048], ["Zr", 0.9902, 0.8393, 0.9348], ["O", 0.667, 0.6147, 0.7224], ["O", 0.9087, 0.2974, 0.795], ["O", 0.5358, 0.0901, 0.6664], ["Zr", 0.6508, 0.0985, 0.8826], ["Be", 0.9526, 0.7221, 0.7297], ["Zr", 0.4255, 0.9172, 0.8143], ["Be", 0.8677, 0.4978, 0.7477], ["Zr", 0.0707, 0.8064, 0.8561], ["O", 0.3704, 0.2089, 0.9581], ["Be", 0.8005, 0.0441, 0.6783], ["O", 0.2731, 0.3143, 0.9104], ["O", 0.3028, 0.6083, 0.666], ["Zr", 0.9139, 0.2269, 0.7348], ["Zr", 0.8102, 0.9894, 0.9305], ["Zr", 0.6936, 0.2507, 0.8009], ["O", 0.211, 0.8262, 0.8266], ["Be", 0.1898, 0.3118, 0.78], ["O", 0.0572, 0.1996, 0.8711], ["O", 0.4993, 0.49, 0.6676], ["O", 0.0334, 0.9985, 0.6664], ["O", 0.8971, 0.6381, 0.7652], ["Be", 0.9928, 0.8123, 0.6773], ["O", 0.1874, 0.3082, 0.96], ["O", 0.7313, 0.2324, 0.7111], ["O", 0.8826, 0.5615, 0.7128], ["Be", 0.2179, 0.2283, 0.7403], ["O", 0.3376, 0.7155, 0.9615], ["O", 0.0041, 0.4701, 0.6623], ["Zr", 0.8569, 0.3184, 0.9344]]}, "definitions": "The barrier for holes is the channel's valence edge less the insulator's, and that for electrons is the insulator's conduction edge less the channel's. By our own rule, the glass's valence edge passes over one filled level for every 20 anions, which in oxides usually puts it 0.2 to 0.7 eV under the highest, and with nitrogen can put it further. Its conduction edge passes over up to as many empty levels that are spread over fewer than ten atoms.", "run_times": ["r²SCAN and HSE06 on the channel's crystal (4 atoms): 11 s on 16 vCPUs (Intel Xeon).", "melt, quench and vibrations of the glass with PET-MAD, 6 runs (115 atoms): 1,049 to 3,280 s each on 4 vCPUs (AMD EPYC, Intel Xeon).", "r²SCAN relaxation of the glass in the DFT code, 6 runs (115 atoms): 118 to 645 s each on 16 vCPUs (AMD EPYC, Intel Xeon).", "levels of the glass in the DFT code, once with HSE06 and twice with dielectric-dependent PBE0, 6 runs (115 atoms): 189 to 731 s each on 16 vCPUs (AMD EPYC, Intel Xeon).", "melt and quench of the insulator on the channel with PET-MAD, 10 runs (297 atoms): 646 to 1,842 s each on 16 vCPUs (AMD EPYC, Intel Xeon).", "r²SCAN relaxation of the stack in the DFT code, 10 runs (387 atoms): 262 to 684 s each on 16 vCPUs (AMD EPYC, Intel Xeon)."]}